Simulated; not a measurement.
{"title": "Cl* + H* → HCl(g), at neighbouring atoms of two dimers in one row (Si–Cl and Si–H) on otherwise H-covered Si₀.₂₅Ge₀.₇₅(001)-2×1, strained to the lattice of Si (−3.0%)", "sort": "recombinative desorption", "process": "epitaxy on Si₀.₂₅Ge₀.₇₅ from the vapour, or its doping, pretreatment or contamination", "equation": "Cl* + H* → HCl(g)", "surface": "H-covered Si₀.₂₅Ge₀.₇₅(001)-2×1, strained to the lattice of Si (−3.0%): rows of dimers, eight to a cell. Each dangling bond bears H, except at the reacting site. The site is neighbouring atoms of two dimers in one row (Si and Si), of which the first bears Cl and the second H. In the equation, * marks a group on the surface.", "series": [{"series": "recombinative desorption, as the crystal changes (reaction: Cl* + H* → HCl(g); face: (001)-2×1; cover of the other sites: H; strain: that of growth on Si; at neighbouring atoms of two dimers in one row (Si–Cl and Si–H))", "what_changes": "the crystal", "here": "Si₀.₂₅Ge₀.₇₅"}, {"series": "recombinative desorption, as the strain changes (reaction: Cl* + H* → HCl(g); crystal: Si₀.₂₅Ge₀.₇₅; face: (001)-2×1; cover of the other sites: H; at neighbouring atoms of two dimers in one row (Si–Cl and Si–H))", "what_changes": "the strain", "here": "that of growth on Si"}, {"series": "recombinative desorption, as the reaction changes (crystal: Si₀.₂₅Ge₀.₇₅; face: (001)-2×1; cover of the other sites: H; site: neighbouring atoms of two dimers in one row; strain: that of growth on Si)", "what_changes": "the reaction", "here": "Cl* + H* → HCl(g), at neighbouring atoms of two dimers in one row (Si–Cl and Si–H)"}, {"series": "recombinative desorption, as the site changes (reaction: Cl* + H* → HCl(g); crystal: Si₀.₂₅Ge₀.₇₅; face: (001)-2×1; cover of the other sites: H; strain: that of growth on Si)", "what_changes": "the site", "here": "at neighbouring atoms of two dimers in one row (Si–Cl and Si–H)"}, {"series": "recombinative desorption, as the cover of the other sites changes (reaction: Cl* + H* → HCl(g); crystal: Si₀.₂₅Ge₀.₇₅; face: (001)-2×1; strain: that of growth on Si; at neighbouring atoms of two dimers in one row (Si–Cl and Si–H))", "what_changes": "the cover of the other sites", "here": "H"}], "method": {"slab": "The slab has 7 atomic layers, and was built, before its strain, at the weighted mean of the r²SCAN+rVV10 lattice constants of Si and Ge. Its atoms are in one fixed random arrangement, apart from the site's, and other arrangements would give other values. Its lowest two layers are held, as is the underside's ending of H. The top's reconstruction and cover were chosen, and weren't tested against others. For this record DFT relaxed all but the 64 held atoms of the slab's 160 (Ge₈₄Si₂₈H₄₇Cl), in a periodic cell of 15.37 by 15.37 Å at 90° (2.36 nm²) that is 25 Å high.", "dft": "Plane-wave PAW DFT in our DFT code, with a cutoff of 510 eV (around which the plane waves fade out), the single k-point (0.25, 0.25), Gaussian smearing of 0.02 eV and a dipole correction. Each gas is one molecule in a box, at the same cutoff. Structures were converged on r²SCAN+rVV10's own forces, to 0.03 eV/Å unless a doubt says otherwise, by our optimiser, in which a learned potential only chooses the next point. Each energy is then a single point with a search for lower electronic states, magnetic ones included. The values in HSE06-D3(BJ), rev-vdW-DF2 and RPBE are such single points on r²SCAN+rVV10's structures, and not those methods' own minima or saddles. RPBE has no dispersion term, so can put a state that dispersion binds, as it does a large adsorbed molecule, far too high.", "search": "Paths were searched with the potential PET-MAD (PET-MAD-S 1.6, learned from r²SCAN without spin), with D3(BJ) added. From 1 choice of reacting atoms it relaxed 283 poses with the bonds half made, tried to climb from 1 of them to saddles, and drove the bonds from 30 other starts, and found 28 paths, repeats included. 2 of the lowest paths were then tried in DFT. A path, or another reaction altogether, may exist.", "zero_point_terms": "They are harmonic, from the vibrations of 11 atoms at and around the reacting bonds, with all the others held. Each is for r²SCAN+rVV10's own states, and needn't suit a method whose value is between others."}, "known_errors": ["This sort of step missed our check against measurements. Against 6 measured barriers to the desorption of H₂ from Si, Ge and diamond, and of HCl and HBr from Ge, with zero-point terms added and the lowest of our mechanisms for each, r²SCAN+rVV10 was off by 0.33 eV on average (15% of their mean size), and too high in 4. On the same structures the error was 0.34 eV (15%) in HSE06-D3(BJ), 0.43 eV (19%) in rev-vdW-DF2, 0.49 eV (21%) in RPBE. Of 8 differences over 0.3 eV between those cases, r²SCAN+rVV10 had the right sign in 8, and was off by 0.63 eV (39%) on average. Most of the references rest on desorption peaks with an assumed prefactor, and are uncertain by about 15%. The largest misses, on diamond, are each for one mechanism. ", "In 94 random steps of this kind, a second search with two to four times the tries found a path more than 0.1 eV lower, or one with no barrier, in 6, where barriers averaged 1.0 eV. Six slower ones hadn't ended, and neither search can find a mechanism that wasn't among its routes.", "On our structures, mostly of non-metals, VASP's single points repeated 133 of r²SCAN+rVV10's barriers to 0.008 eV on average (1% of their mean size), and 159 reaction energies to 0.012 eV (1%). A finer k-mesh moved such values by under 0.01 eV on average (under 1%), and by 0.17 eV at most.", "Energies are electronic ones, extrapolated to no smearing, with no zero-point, thermal or entropy terms and no spin–orbit coupling. They hold for this slab and coverage, and the slab's size wasn't varied for this case."], "reacting_bonds": {"where_the_product's_search_began": "the two groups join and leave", "bonds_to_form": ["Cl160–H159"], "bonds_to_break": ["Si15–H159"], "bonds_free_to_break_or_stay": ["Si11–Cl160"]}, "outcome": "No path for this step was found, so the barrier is unknown. One search ended thus: “The path has a hump, at which no saddle was found.” The product is the lowest that a separate search with the potential found, relaxed by DFT.", "values": [{"quantity": "barrier", "definition": "No path was found.", "eV": null}, {"quantity": "reaction energy", "definition": "The energy of the products apart less that of the surface before the step. It's negative where the step releases energy. The surface after is the lowest of 3 relaxed forms.", "eV": {"r²SCAN+rVV10": 3.24, "HSE06-D3(BJ)": 3.23, "rev-vdW-DF2": 3.13, "RPBE": 2.79}, "agreement": "The slab's 3 methods with dispersion agree on the sign, and span 0.11 eV, or 3% of r²SCAN+rVV10's value. RPBE, without dispersion, has the same sign as r²SCAN+rVV10.", "zero_point_term_to_add_eV": {"r²SCAN+rVV10": -0.07}}], "states": {"about": "All of these are r²SCAN+rVV10's, unless a key names another method. An atom's number is its place in the cell, and a bonded neighbour is any atom within about 1.3 times the sum of the covalent radii, which at a saddle can be a mere contact. Energies count from the surface before the step, with any arriving gas far away. Stiff vibrations are the harmonic ones above 1300 cm⁻¹, of the atoms around the reacting bonds alone. Bader's charges are left out where their basins were doubtful, and on a slab with covalent bonds between like atoms, where their signs can mislead. Löwdin's are on another scale, and are too positive by the electrons that their orbitals miss, as their mean shows. Atoms' moments are Hirshfeld's. A slab's gap and edges are those of the whole thin slab at its k-points, surface states and underside included, so they aren't the material's own. Those points omit Γ, so they can overstate even the slab's gap, and serve only to compare states. Where a molecule has no bound empty level, its LUMO is a state of its box. The dipole is the whole cell's, and is positive where its positive end is on top.", "in_order": [{"state": "the surface before the step", "is": "a minimum", "energy_eV": 0.0, "lengths_Å": {"Cl160–H159": 3.84, "Si15–H159": 1.49, "Si11–Cl160": 2.08}, "stiff_vibrations_per_cm": [2067, 2071, 2171], "bonded_neighbours_Å": {"Si11": "Cl160 2.08, Ge23 2.37, Ge27 2.38, Ge12 2.43", "Si15": "H159 1.49, Si31 2.33, Ge27 2.38, Ge16 2.43", "H159": "Si15 1.49", "Cl160": "Si11 2.08"}, "loewdin_charges_e": {"Si11": 0.44, "Si15": 0.2, "H159": -0.04, "Cl160": -0.24, "mean of all atoms": 0.03}, "gap_eV": {"r²SCAN+rVV10": 1.8, "HSE06-D3(BJ)": 2.21}, "band_edges_from_the_vacuum_eV": {"r²SCAN+rVV10": {"highest_filled": -5.05, "lowest_empty": -3.25}, "HSE06-D3(BJ)": {"highest_filled": -5.25, "lowest_empty": -3.04}}, "dipole_e_Å": 0.13}, {"state": "the surface after the step", "is": "a minimum", "stiff_vibrations_per_cm": [2063, 2067], "bonded_neighbours_Å": {"Si11": "Ge23 2.37, Ge27 2.37, Ge12 2.43", "Si15": "Si31 2.32, Ge27 2.37, Ge16 2.43"}, "loewdin_charges_e": {"Si11": 0.1, "Si15": 0.07, "mean of all atoms": 0.03}, "moments_muB": {"cell": 0.0, "Si15": 0.58, "Si11": -0.58}, "gap_eV": {"r²SCAN+rVV10": 1.1, "HSE06-D3(BJ)": 1.41}, "band_edges_from_the_vacuum_eV": {"r²SCAN+rVV10": {"highest_filled": -4.95, "lowest_empty": -3.85}, "HSE06-D3(BJ)": {"highest_filled": -5.13, "lowest_empty": -3.72}}, "dipole_e_Å": 0.22}, {"state": "the leaving gas", "is": "a molecule of HCl", "lengths_Å": {"Cl160–H159": 1.28}, "stiff_vibrations_per_cm": [2975], "bonded_neighbours_Å": {"H159": "Cl160 1.28", "Cl160": "H159 1.28"}, "loewdin_charges_e": {"H159": 0.28, "Cl160": -0.19, "mean of all atoms": 0.05}, "homo_lumo_gap_eV": {"r²SCAN+rVV10": 7.77, "HSE06-D3(BJ)": 8.29}}]}, "structures": {"about": "Positions in Å of the reacting groups and the atoms that hold them, with the vacuum along +z. The slab is periodic in its plane, so two bonded atoms may be printed a cell apart. The minima and saddles are r²SCAN+rVV10's.", "the surface before the step": "Si11 8.40 7.73 15.44; Ge12 10.84 7.72 15.51; Si15 8.38 11.58 15.41; Ge16 10.81 11.56 15.45; Ge23 7.79 5.78 14.25; Ge27 7.81 9.64 14.16; Si31 7.82 13.44 14.13; H159 7.79 11.59 16.78; Cl160 7.59 7.79 17.36", "the surface after the step": "Si11 8.40 7.72 15.47; Ge12 10.83 7.71 15.51; Si15 8.39 11.58 15.38; Ge16 10.82 11.57 15.44; Ge23 7.80 5.79 14.25; Ge27 7.79 9.62 14.19; Si31 7.82 13.45 14.12"}, "run_times": ["relaxations with the learned potential PET-MAD and D3(BJ) (160 atoms): 34 s on 8 vCPUs (AMD EPYC).", "search for the step's paths with the learned potential PET-MAD and D3(BJ), 2 runs (160 atoms): 2,227 to 3,160 s each on 16 vCPUs (AMD EPYC).", "r²SCAN+rVV10 relaxation in our DFT code, with the learned potential PET-MAD choosing the steps, 4 runs (158 to 160 atoms): 139 to 374 s each on 16 vCPUs (AMD EPYC, Intel Xeon, Intel Xeon 6975P-C).", "r²SCAN+rVV10 single point in our DFT code, with a search for lower electronic states, 5 runs (158 to 160 atoms): 165 to 626 s each on 16 vCPUs (AMD EPYC).", "r²SCAN+rVV10 search for saddles and their ends in our DFT code, with the learned potential PET-MAD choosing the steps, 2 runs (160 atoms): 27,647 to 31,889 s each on 16 vCPUs (AMD EPYC, Intel Xeon).", "search for the lowest product with the learned potential PET-MAD and D3(BJ) (160 atoms): 112 s on 16 vCPUs (AMD EPYC).", "r²SCAN+rVV10 relaxation of a molecule in our DFT code, with the learned potential PET-MAD choosing the steps (2 atoms): 18 s on 8 vCPUs (AMD EPYC).", "r²SCAN+rVV10 single point of a molecule in our DFT code, with a search for lower electronic states (2 atoms): 17 s on 8 vCPUs (AMD EPYC 9755).", "rev-vdW-DF2 single point of a molecule in our DFT code, with a search for lower electronic states (2 atoms): 14 s on 8 vCPUs (Intel Xeon).", "RPBE single point of a molecule in our DFT code, with a search for lower electronic states (2 atoms): 9 s on 8 vCPUs (Intel Xeon).", "HSE06-D3(BJ) single point of a molecule in our DFT code, with a search for lower electronic states (2 atoms): 17 s on 8 vCPUs (Intel Xeon).", "rev-vdW-DF2 single point in our DFT code, with a search for lower electronic states, 2 runs (158 to 160 atoms): 133 to 498 s each on 16 vCPUs (Intel Xeon).", "RPBE single point in our DFT code, with a search for lower electronic states, 2 runs (158 to 160 atoms): 211 to 217 s each on 16 vCPUs (AMD EPYC, Intel Xeon 6975P-C).", "HSE06-D3(BJ) single point in our DFT code, with a search for lower electronic states, 2 runs (158 to 160 atoms): 33 to 34 s each on one H100.", "r²SCAN+rVV10 force constants by finite differences in our DFT code, 2 runs (158 to 160 atoms): 1,375 to 3,668 s each on 16 vCPUs (AMD EPYC).", "r²SCAN+rVV10 force constants by finite differences in our DFT code (2 atoms): 37 s on 8 vCPUs (AMD EPYC)."]}